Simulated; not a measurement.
{"series": "Quadrupole couplings: perfect cells of amorphous In–Ga–Zn oxides in which Zn is 2/3 of the cations", "what_changes": "how much of the rest is Ga, in place of In, and the rate of cooling where the members' names differ in it", "about": "These values are gathered from the members' own records, and the series may have further members that aren't given here. A pair of members is compared in the methods that have both. The methods disagree on it if two put it in opposite orders, each by more than any stated margin, and it's otherwise too close to tell if one is within that margin. Signs are counted likewise. A percentage is null where the mean size is within the margin. Agreement between methods doesn't show that they're right.", "quantities": [{"quantity": "the mean over a film of the mean size of ¹¹⁵In's C_Q over a cell's atoms, in MHz", "methods_and_checks": ["Plane-wave PAW DFT in VASP 6.6.1, with the potentials In_d, Ga_d_GW, Zn, O and H, at 450 eV, in a periodic amorphous cell of about 72 metal atoms, made self-consistent at the one k-point (¼, ¼, ¼). Each run begins with a rough one in PBEsol, which in a charged cell gives a BRMIX warning, as it starts from neutral atoms. Every run is a single point at a structure that r²SCAN relaxed in our DFT code, in a cell that a learned potential had quenched. r²SCAN and LAK are meta-GGAs, and HSE06 is a screened hybrid. A quadrupole coupling, as NMR sees it, is C_Q = eQV_zz/h, where V_zz is the largest principal value in size of the electric field gradient at the nucleus, with the atoms at rest and no spin. η is that tensor's asymmetry, from 0 to 1, and near 1 the sign of C_Q means little. Q is 2.85783 for ²H, −25.58 for ¹⁷O, 772 for ¹¹⁵In, 107 for ⁷¹Ga and 122 for ⁶⁷Zn, in mb (Pyykkö, Mol. Phys. 116, 1328, 2018), the last good to 8%. The cores are frozen, so their polarisation is left out. Semicore r²SCAN frees the s and p shells under the metals' d shells, with their _sv_GW potentials at 520 eV. In, Ga and Zn count as bonded to O within 2.65, 2.35 and 2.5 Å, and to H within 2.45, 2.2 and 2.25, and H to O within 1.3. Against PySCF's r²SCAN with all electrons in 11 small molecules, the gradients at In, Ga and Zn were on average 10 to 12% too small with the usual potentials, and 2 to 4% with semicore ones, which free the next s and p shells. With either they were about 4% too small at O, and 3% too large at H. In four cells of amorphous InGaZnO₄, semicore potentials raised In's by 10%, Ga's by 9% and Zn's by 4%. No value here is corrected for that. In five defects' cells with the usual potentials, a cutoff of 600 eV or four k-points moved an element's in r²SCAN by under 1% on average. No larger cell was tried, and no second code has repeated a film. Against seven measured couplings of Zn, Ga and O in crystalline oxides and hydroxides, r²SCAN's median miss was 20%, which misses our bar of 15%, LAK's 20% and HSE06's 18%. r²SCAN's were 20 to 26% too small at three Ga, 43% at the one Zn, and up to 17% too large at three O. With semicore potentials, which we tried afterwards, its median miss was 18%. We found none at In or H, or in a film. The methods share their atoms, so they can agree on a difference that is only the sample's scatter."], "members": [{"member": "In:Ga:Zn = 1:0:2, cooled at 10 K/ps", "note": "Over 7 values, with a standard error of about 5.", "r²SCAN": 189.0, "LAK": 188.0, "HSE06": 200.0, "semicore r²SCAN": 206.0}, {"member": "In:Ga:Zn = 1:1:4, cooled at 10 K/ps", "note": "Over 6 values, with a standard error of about 9.", "r²SCAN": 201.0, "LAK": 199.0, "HSE06": 213.0, "semicore r²SCAN": 221.0}], "agreement": {"margin": 13.0, "all methods": {"on_each_member's_sign": {"agree": 2, "disagree": 0}, "on_each_pair's_order": {"agree": 0, "disagree": 0, "too_close_to_tell": 1}}, "LAK against r²SCAN": {"on_each_member's_sign": {"agree": 2, "disagree": 0}, "on_each_pair's_order": {"agree": 0, "disagree": 0, "too_close_to_tell": 1}, "mean_difference": -1.5, "mean_absolute_difference_as_percent_of_the_mean_size": 0.8, "mean_absolute_difference_in_changes_between_members_as_percent_of_their_mean_size": null}, "HSE06 against r²SCAN": {"on_each_member's_sign": {"agree": 2, "disagree": 0}, "on_each_pair's_order": {"agree": 0, "disagree": 0, "too_close_to_tell": 1}, "mean_difference": 11.5, "mean_absolute_difference_as_percent_of_the_mean_size": 5.9, "mean_absolute_difference_in_changes_between_members_as_percent_of_their_mean_size": null}, "semicore r²SCAN against r²SCAN": {"on_each_member's_sign": {"agree": 2, "disagree": 0}, "on_each_pair's_order": {"agree": 0, "disagree": 0, "too_close_to_tell": 1}, "mean_difference": 18.5, "mean_absolute_difference_as_percent_of_the_mean_size": 9.5, "mean_absolute_difference_in_changes_between_members_as_percent_of_their_mean_size": null}}}, {"quantity": "the mean over a film of the mean size of ¹⁷O's C_Q over a cell's atoms, in MHz", "methods_and_checks": ["Plane-wave PAW DFT in VASP 6.6.1, with the potentials In_d, Ga_d_GW, Zn, O and H, at 450 eV, in a periodic amorphous cell of about 72 metal atoms, made self-consistent at the one k-point (¼, ¼, ¼). Each run begins with a rough one in PBEsol, which in a charged cell gives a BRMIX warning, as it starts from neutral atoms. Every run is a single point at a structure that r²SCAN relaxed in our DFT code, in a cell that a learned potential had quenched. r²SCAN and LAK are meta-GGAs, and HSE06 is a screened hybrid. A quadrupole coupling, as NMR sees it, is C_Q = eQV_zz/h, where V_zz is the largest principal value in size of the electric field gradient at the nucleus, with the atoms at rest and no spin. η is that tensor's asymmetry, from 0 to 1, and near 1 the sign of C_Q means little. Q is 2.85783 for ²H, −25.58 for ¹⁷O, 772 for ¹¹⁵In, 107 for ⁷¹Ga and 122 for ⁶⁷Zn, in mb (Pyykkö, Mol. Phys. 116, 1328, 2018), the last good to 8%. The cores are frozen, so their polarisation is left out. Semicore r²SCAN frees the s and p shells under the metals' d shells, with their _sv_GW potentials at 520 eV. In, Ga and Zn count as bonded to O within 2.65, 2.35 and 2.5 Å, and to H within 2.45, 2.2 and 2.25, and H to O within 1.3. Against PySCF's r²SCAN with all electrons in 11 small molecules, the gradients at In, Ga and Zn were on average 10 to 12% too small with the usual potentials, and 2 to 4% with semicore ones, which free the next s and p shells. With either they were about 4% too small at O, and 3% too large at H. In four cells of amorphous InGaZnO₄, semicore potentials raised In's by 10%, Ga's by 9% and Zn's by 4%. No value here is corrected for that. In five defects' cells with the usual potentials, a cutoff of 600 eV or four k-points moved an element's in r²SCAN by under 1% on average. No larger cell was tried, and no second code has repeated a film. Against seven measured couplings of Zn, Ga and O in crystalline oxides and hydroxides, r²SCAN's median miss was 20%, which misses our bar of 15%, LAK's 20% and HSE06's 18%. r²SCAN's were 20 to 26% too small at three Ga, 43% at the one Zn, and up to 17% too large at three O. With semicore potentials, which we tried afterwards, its median miss was 18%. We found none at In or H, or in a film. The methods share their atoms, so they can agree on a difference that is only the sample's scatter."], "members": [{"member": "In:Ga:Zn = 1:0:2, cooled at 10 K/ps", "note": "Over 7 values, with a standard error of about 0.06.", "r²SCAN": 2.54, "LAK": 2.4, "HSE06": 2.66, "semicore r²SCAN": 2.53}, {"member": "In:Ga:Zn = 1:1:4, cooled at 10 K/ps", "note": "Over 6 values, with a standard error of about 0.03.", "r²SCAN": 3.07, "LAK": 2.9, "HSE06": 3.2, "semicore r²SCAN": 3.07}, {"member": "In:Ga:Zn = 0:1:2, cooled at 30 K/ps", "note": "Over 7 values, with a standard error of about 0.03.", "r²SCAN": 3.67, "LAK": 3.44, "HSE06": 3.81, "semicore r²SCAN": 3.67}], "agreement": {"margin": 0.09, "all methods": {"on_each_member's_sign": {"agree": 3, "disagree": 0}, "on_each_pair's_order": {"agree": 3, "disagree": 0}}, "LAK against r²SCAN": {"on_each_member's_sign": {"agree": 3, "disagree": 0}, "on_each_pair's_order": {"agree": 3, "disagree": 0}, "mean_difference": -0.18, "mean_absolute_difference_as_percent_of_the_mean_size": 5.8, "mean_absolute_difference_in_changes_between_members_as_percent_of_their_mean_size": 8.0}, "HSE06 against r²SCAN": {"on_each_member's_sign": {"agree": 3, "disagree": 0}, "on_each_pair's_order": {"agree": 3, "disagree": 0}, "mean_difference": 0.13, "mean_absolute_difference_as_percent_of_the_mean_size": 4.2, "mean_absolute_difference_in_changes_between_members_as_percent_of_their_mean_size": 1.8}, "semicore r²SCAN against r²SCAN": {"on_each_member's_sign": {"agree": 3, "disagree": 0}, "on_each_pair's_order": {"agree": 3, "disagree": 0}, "mean_difference": -0.00333, "mean_absolute_difference_as_percent_of_the_mean_size": 0.1, "mean_absolute_difference_in_changes_between_members_as_percent_of_their_mean_size": 0.9}}}, {"quantity": "the mean over a film of the mean size of ⁶⁷Zn's C_Q over a cell's atoms, in MHz", "methods_and_checks": ["Plane-wave PAW DFT in VASP 6.6.1, with the potentials In_d, Ga_d_GW, Zn, O and H, at 450 eV, in a periodic amorphous cell of about 72 metal atoms, made self-consistent at the one k-point (¼, ¼, ¼). Each run begins with a rough one in PBEsol, which in a charged cell gives a BRMIX warning, as it starts from neutral atoms. Every run is a single point at a structure that r²SCAN relaxed in our DFT code, in a cell that a learned potential had quenched. r²SCAN and LAK are meta-GGAs, and HSE06 is a screened hybrid. A quadrupole coupling, as NMR sees it, is C_Q = eQV_zz/h, where V_zz is the largest principal value in size of the electric field gradient at the nucleus, with the atoms at rest and no spin. η is that tensor's asymmetry, from 0 to 1, and near 1 the sign of C_Q means little. Q is 2.85783 for ²H, −25.58 for ¹⁷O, 772 for ¹¹⁵In, 107 for ⁷¹Ga and 122 for ⁶⁷Zn, in mb (Pyykkö, Mol. Phys. 116, 1328, 2018), the last good to 8%. The cores are frozen, so their polarisation is left out. Semicore r²SCAN frees the s and p shells under the metals' d shells, with their _sv_GW potentials at 520 eV. In, Ga and Zn count as bonded to O within 2.65, 2.35 and 2.5 Å, and to H within 2.45, 2.2 and 2.25, and H to O within 1.3. Against PySCF's r²SCAN with all electrons in 11 small molecules, the gradients at In, Ga and Zn were on average 10 to 12% too small with the usual potentials, and 2 to 4% with semicore ones, which free the next s and p shells. With either they were about 4% too small at O, and 3% too large at H. In four cells of amorphous InGaZnO₄, semicore potentials raised In's by 10%, Ga's by 9% and Zn's by 4%. No value here is corrected for that. In five defects' cells with the usual potentials, a cutoff of 600 eV or four k-points moved an element's in r²SCAN by under 1% on average. No larger cell was tried, and no second code has repeated a film. Against seven measured couplings of Zn, Ga and O in crystalline oxides and hydroxides, r²SCAN's median miss was 20%, which misses our bar of 15%, LAK's 20% and HSE06's 18%. r²SCAN's were 20 to 26% too small at three Ga, 43% at the one Zn, and up to 17% too large at three O. With semicore potentials, which we tried afterwards, its median miss was 18%. We found none at In or H, or in a film. The methods share their atoms, so they can agree on a difference that is only the sample's scatter."], "members": [{"member": "In:Ga:Zn = 1:0:2, cooled at 10 K/ps", "note": "Over 7 values, with a standard error of about 0.4.", "r²SCAN": 20.3, "LAK": 20.7, "HSE06": 20.9, "semicore r²SCAN": 21.0}, {"member": "In:Ga:Zn = 1:1:4, cooled at 10 K/ps", "note": "Over 6 values, with a standard error of about 0.7.", "r²SCAN": 20.1, "LAK": 20.4, "HSE06": 20.6, "semicore r²SCAN": 20.9}, {"member": "In:Ga:Zn = 0:1:2, cooled at 30 K/ps", "note": "Over 7 values, with a standard error of about 0.8.", "r²SCAN": 23.2, "LAK": 23.6, "HSE06": 23.8, "semicore r²SCAN": 24.0}], "agreement": {"margin": 1.1, "all methods": {"on_each_member's_sign": {"agree": 3, "disagree": 0}, "on_each_pair's_order": {"agree": 2, "disagree": 0, "too_close_to_tell": 1}}, "LAK against r²SCAN": {"on_each_member's_sign": {"agree": 3, "disagree": 0}, "on_each_pair's_order": {"agree": 2, "disagree": 0, "too_close_to_tell": 1}, "mean_difference": 0.367, "mean_absolute_difference_as_percent_of_the_mean_size": 1.7, "mean_absolute_difference_in_changes_between_members_as_percent_of_their_mean_size": 3.2}, "HSE06 against r²SCAN": {"on_each_member's_sign": {"agree": 3, "disagree": 0}, "on_each_pair's_order": {"agree": 2, "disagree": 0, "too_close_to_tell": 1}, "mean_difference": 0.567, "mean_absolute_difference_as_percent_of_the_mean_size": 2.7, "mean_absolute_difference_in_changes_between_members_as_percent_of_their_mean_size": 3.2}, "semicore r²SCAN against r²SCAN": {"on_each_member's_sign": {"agree": 3, "disagree": 0}, "on_each_pair's_order": {"agree": 2, "disagree": 0, "too_close_to_tell": 1}, "mean_difference": 0.767, "mean_absolute_difference_as_percent_of_the_mean_size": 3.6, "mean_absolute_difference_in_changes_between_members_as_percent_of_their_mean_size": 3.2}}}, {"quantity": "the mean over a film of the mean size of ⁷¹Ga's C_Q over a cell's atoms, in MHz", "methods_and_checks": ["Plane-wave PAW DFT in VASP 6.6.1, with the potentials In_d, Ga_d_GW, Zn, O and H, at 450 eV, in a periodic amorphous cell of about 72 metal atoms, made self-consistent at the one k-point (¼, ¼, ¼). Each run begins with a rough one in PBEsol, which in a charged cell gives a BRMIX warning, as it starts from neutral atoms. Every run is a single point at a structure that r²SCAN relaxed in our DFT code, in a cell that a learned potential had quenched. r²SCAN and LAK are meta-GGAs, and HSE06 is a screened hybrid. A quadrupole coupling, as NMR sees it, is C_Q = eQV_zz/h, where V_zz is the largest principal value in size of the electric field gradient at the nucleus, with the atoms at rest and no spin. η is that tensor's asymmetry, from 0 to 1, and near 1 the sign of C_Q means little. Q is 2.85783 for ²H, −25.58 for ¹⁷O, 772 for ¹¹⁵In, 107 for ⁷¹Ga and 122 for ⁶⁷Zn, in mb (Pyykkö, Mol. Phys. 116, 1328, 2018), the last good to 8%. The cores are frozen, so their polarisation is left out. Semicore r²SCAN frees the s and p shells under the metals' d shells, with their _sv_GW potentials at 520 eV. In, Ga and Zn count as bonded to O within 2.65, 2.35 and 2.5 Å, and to H within 2.45, 2.2 and 2.25, and H to O within 1.3. Against PySCF's r²SCAN with all electrons in 11 small molecules, the gradients at In, Ga and Zn were on average 10 to 12% too small with the usual potentials, and 2 to 4% with semicore ones, which free the next s and p shells. With either they were about 4% too small at O, and 3% too large at H. In four cells of amorphous InGaZnO₄, semicore potentials raised In's by 10%, Ga's by 9% and Zn's by 4%. No value here is corrected for that. In five defects' cells with the usual potentials, a cutoff of 600 eV or four k-points moved an element's in r²SCAN by under 1% on average. No larger cell was tried, and no second code has repeated a film. Against seven measured couplings of Zn, Ga and O in crystalline oxides and hydroxides, r²SCAN's median miss was 20%, which misses our bar of 15%, LAK's 20% and HSE06's 18%. r²SCAN's were 20 to 26% too small at three Ga, 43% at the one Zn, and up to 17% too large at three O. With semicore potentials, which we tried afterwards, its median miss was 18%. We found none at In or H, or in a film. The methods share their atoms, so they can agree on a difference that is only the sample's scatter."], "members": [{"member": "In:Ga:Zn = 1:1:4, cooled at 10 K/ps", "note": "Over 6 values, with a standard error of about 0.6.", "r²SCAN": 14.4, "LAK": 14.5, "HSE06": 15.1, "semicore r²SCAN": 15.9}, {"member": "In:Ga:Zn = 0:1:2, cooled at 30 K/ps", "note": "Over 7 values, with a standard error of about 0.4.", "r²SCAN": 15.2, "LAK": 15.2, "HSE06": 15.8, "semicore r²SCAN": 16.6}], "agreement": {"margin": 0.8, "all methods": {"on_each_member's_sign": {"agree": 2, "disagree": 0}, "on_each_pair's_order": {"agree": 0, "disagree": 0, "too_close_to_tell": 1}}, "LAK against r²SCAN": {"on_each_member's_sign": {"agree": 2, "disagree": 0}, "on_each_pair's_order": {"agree": 0, "disagree": 0, "too_close_to_tell": 1}, "mean_difference": 0.05, "mean_absolute_difference_as_percent_of_the_mean_size": 0.3, "mean_absolute_difference_in_changes_between_members_as_percent_of_their_mean_size": null}, "HSE06 against r²SCAN": {"on_each_member's_sign": {"agree": 2, "disagree": 0}, "on_each_pair's_order": {"agree": 0, "disagree": 0, "too_close_to_tell": 1}, "mean_difference": 0.65, "mean_absolute_difference_as_percent_of_the_mean_size": 4.4, "mean_absolute_difference_in_changes_between_members_as_percent_of_their_mean_size": null}, "semicore r²SCAN against r²SCAN": {"on_each_member's_sign": {"agree": 2, "disagree": 0}, "on_each_pair's_order": {"agree": 0, "disagree": 0, "too_close_to_tell": 1}, "mean_difference": 1.45, "mean_absolute_difference_as_percent_of_the_mean_size": 9.8, "mean_absolute_difference_in_changes_between_members_as_percent_of_their_mean_size": null}}}]}